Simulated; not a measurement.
{"formula": "TiV3Ru4", "space_group": "Pmmm", "property": "electric field gradients and quadrupole couplings", "method": {"name": "r²SCAN", "program": "dft", "known_error": "In our tests on 74 crystals, none a known magnet or with a U, 83 quadrupole couplings lay typically 10% from the measured ones, but small ones can be far off, and in four salts with nearly degenerate d orbitals Fe's Mössbauer splittings were mostly 1.6 to 3 times too large."}, "notes": ["The gradients are for atoms at rest. Vzz is the tensor's principal value of largest size. A coupling is the size of eQVzz/h, for the isotope's tabulated quadrupole moment Q (Stone, IAEA, INDC(NDS)-0833, 2021). A site's number counts its element's sites in the structure's order.", "The gradients are those of the magnetic state, whose order, uneven filling of the orbitals or slight distortion can give a site a gradient or an asymmetry that the structure's symmetry forbids. Where it makes a site's atoms differ, the largest is given. An NQR line leaves out the hyperfine field of that order, which would split it.", "The remaining notes are on the crystal's structure and ground state.", "r²SCAN can give a metal moments that are too large, or that the real one lacks, and can choose the wrong order."], "caution": "Some of these results are doubtful; see the notes after them.", "structure": {"cell": {"a": 3.014, "b": 4.256, "c": 8.526}, "sites": [["Ti", "1a", 0, 0, 0], ["V", "1c", 0, 0, 0.5], ["V", "2r", 0, 0.5, 0.2546], ["Ru", "1f", 0.5, 0.5, 0], ["Ru", "1h", 0.5, 0.5, 0.5], ["Ru", "2s", 0.5, 0, 0.2516]], "relaxed_in": "r²SCAN", "starting_structure": "a calculated one from the Alexandria database"}, "values": {"sites": {"Ti": {"Vzz_1e21_V_per_m2": -0.23, "asymmetry": 0.31, "isotope": "49Ti", "quadrupole_coupling_size_MHz": 1.38, "highest_NQR_line_MHz": 0.293}, "V1": {"Vzz_1e21_V_per_m2": -0.46, "asymmetry": 0.78, "Vzz_axis": "along b", "isotope": "51V", "quadrupole_coupling_size_MHz": 0.578, "highest_NQR_line_MHz": 0.116}, "V2": {"Vzz_1e21_V_per_m2": 0.34, "asymmetry": 0.34, "Vzz_axis": "along a", "isotope": "51V", "quadrupole_coupling_size_MHz": 0.429, "highest_NQR_line_MHz": 0.091}, "Ru1": {"Vzz_1e21_V_per_m2": 2.43, "asymmetry": 0.15, "isotope": "101Ru", "quadrupole_coupling_size_MHz": 27.0, "highest_NQR_line_MHz": 8.07}, "Ru2": {"Vzz_1e21_V_per_m2": -0.86, "asymmetry": 0.38, "isotope": "101Ru", "quadrupole_coupling_size_MHz": 9.53, "highest_NQR_line_MHz": 2.78}, "Ru3": {"Vzz_1e21_V_per_m2": -0.68, "asymmetry": 0.57, "isotope": "101Ru", "quadrupole_coupling_size_MHz": 7.6, "highest_NQR_line_MHz": 2.16}}}, "ground_state": {"method": "r²SCAN", "program": "dft", "energy_above_hull_meV_per_atom": 26, "magnetic_order": "ferromagnetic"}, "notes_on_the_results": {"notes": ["By Löwdin's projections, V1's d orbitals hold 3.80 electrons, and dxy + dx²−y² − (dxz + dyz)/2 − dz² is −0.03, with z along the axis of Vzz; V2's d orbitals hold 3.79 electrons, and dxy + dx²−y² − (dxz + dyz)/2 − dz² is +0.02, with z along the axis of Vzz. These counts move charge from anions to cations, so they compare only between sites with like neighbours, and to about 0.03 electron. A positive imbalance makes Vzz more positive, but uneven p orbitals, which aren't counted, often outweigh it.", "At Ti, Ru1, Ru2 and Ru3, a coarser mesh of k-points may change the gradient by up to a quarter, or by 0.04 × 10²¹ V/m² where it is small."]}, "run_times": {"this_property": ["r²SCAN single point with electric field gradients, 2 runs (8 atoms, spin-polarised): 67 s (1,650 k-points) and 1.8 min (3,528 k-points) on 16 vCPUs (AMD EPYC).", "r²SCAN single point (8 atoms, 768 k-points, spin-polarised): 38 s on 16 vCPUs (AMD EPYC).", "Together these used 57 vCPU-minutes."]}}